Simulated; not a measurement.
{"material": "amorphous Sc₀.₇La₀.₃O₁.₅ on monolayer WS₂", "family": "amorphous insulators on monolayer channels", "design": {"channel": "WS2", "host": "Sc", "guest": "La", "share": 0.3, "nitrogen": 0}, "what": "band alignment of amorphous Sc₀.₇La₀.₃O₁.₅ and monolayer WS₂, as the mean of 15 stacks", "method": "A stack is periodic, with one perfect trigonal prismatic sheet of 12 formula units between the two faces of a film of the insulator. The film was melted and quenched alone by the learned potential PET-MAD, with every mass set to 25 u, and four hydrogens on each face, which extra anions balance (two H₂O in an oxide). Restraints kept it within 21 Å, the anions apart, and each hydrogen on an anion near its face. That potential, with D3's dispersion, laid the sheet on the film and set the stack's height. Then r²SCAN+rVV10 relaxed its atoms for up to about eight steps at Γ, and r²SCAN at one other k-point lined up the sheet and the film's middle by the potentials at their atoms. The insulator's edges are medians over 5 cells of the glass alone, which PET-MAD quenched and r²SCAN relaxed. They are from PBE0 with 1/ε∞ of exact exchange, in one snapshot of PET-MAD's zero-point and 300 K vibrations. The sheet is cut from the 2H crystal, as r²SCAN+rVV10 relaxes that. Its edges are the free sheet's in HSE06, each moved as spin–orbit coupling moves r²SCAN's. The code is our DFT code, but for the crystal, the spin–orbit shifts and the glass's ε∞, which are VASP's. VASP is version 6.6.1, in our patched build r9 for the channel, and our patched build r10 for the permittivity. Stacks and cells of the glass are tested by their structures, with limits of our own, and those that fail are left out of the means. A stack fails if its film flew apart in the melt, if its film is polarised, if it holds a molecule of N₂, or if it partly crystallised. A cell of the glass fails for either of the last two reasons, and also counts as partly crystallised if neighbouring cations' bond-order vectors q₆ overlap by over 0.5 on average. One with a bond between two anions is also run in r²SCAN on 2×2×2 k-points, and fails unless it has a gap of at least 0.5 eV there. Any that fail several tests are counted under only one. The method's own check against measurements was made without these tests. A film counts as polarised if its ions' formal charges, such as −2 for O, add up to a dipole of over 15 e Å, or if its potential varies by over 1 eV with depth. That potential is r²SCAN's at the atoms, less the bulk glass's, averaged over each of six layers 3 Å deep, and without the part that the two surfaces share in the median of this design's films. In 1 of the 5 cells of the glass that count, the relaxation stopped with a force of over 0.1 eV/Å left. The largest is 0.35 eV/Å. PET-MAD gives forces in two ways, as the gradient of its energy and by a quicker direct prediction, which needn't agree with it. The glass alone was quenched with the gradient. The stacks, and the glasses in the method's own check against measurements, were quenched with the direct forces. The optical permittivity is from r²SCAN in VASP.", "check_against_measurements": {"summary": "This method failed its check, against 20 barriers for holes by photoemission on MoS₂ and WS₂ of one or more layers. A change of insulator was 1.31 eV off (root mean square), where 0.5 was allowed and predicting no change gives 1.28. The values were 1.0 eV off, and the worst, one each of TiO₂ and ZnO, 2.5 eV. Three changes of channel on silica were 0.95 eV off, against 0.57. Six conduction edges by internal photoemission were from 0.4 eV too low to 1.4 eV too high. These figures are from before hydrogen was tethered to the anions in the melt. The channel's gap, which the barrier for electrons subtracts, is unchecked, as are the density, the permittivity and the bonds.", "properties": {}}, "caveats": ["A stack has a gap if r²SCAN gives it over 0.3 eV at its one k-point. The others are averaged in, and the mean is unsound if they are the majority.", "By our own rule, a cell is partly crystallised if its cations' strongest Bragg peak is over half a perfect crystal's. Glassy ones have 0.15 to 0.4 of it, and some lie between.", "The hybrid's gaps of these glasses can miss those of real films by about 2 eV either way. Silica's is 9.9 eV against a measured 8.9 (Afanas'ev and Stesmans, 2000).", "The quick quench leaves defects in some films, such as molecules of water, or silicon with under four anions."], "caution": "Some of these results are doubtful; see the notes after them.", "percent_of_stacks_with_a_gap": 100.0, "channel_gap_ev": 2.09, "values": {"electron_barrier_ev": 3.077, "hole_barrier_ev": 0.416, "insulator_gap_ev": 5.583, "density_g_cm3": 4.489, "optical_permittivity": 4.085}, "standard_errors_of_sampling": {"electron_barrier_ev": 0.107, "hole_barrier_ev": 0.051, "insulator_gap_ev": 0.105, "density_g_cm3": 0.02, "optical_permittivity": 0.022}, "standard_deviation_between_stacks_ev": 0.17, "with_the_glass_edges_from": {"r2scan": {"electron_barrier_ev": 2.456, "hole_barrier_ev": -0.409}, "hse06": {"electron_barrier_ev": 2.895, "hole_barrier_ev": 0.259}, "dielectric_dependent_pbe0_at_rest": {"electron_barrier_ev": 3.228, "hole_barrier_ev": 0.618}}, "tests_of_the_structures": {"stacks": {"calculated": 16, "passed": 15, "partly_crystallised": 1}, "cells_of_the_glass": {"calculated": 6, "passed": 5, "partly_crystallised": 1}}, "estimate_for_four_sheets": {"how": "No such stack was calculated. Four free sheets' edges are placed by the potentials at their outermost sheet's atoms, in the monolayer's line-up. They are from a 6×6 k-mesh, which can widen the gap by about 0.1 eV.", "electron_barrier_ev": 3.112, "hole_barrier_ev": 0.797, "channel_gap_ev": 1.674}, "definitions": "The barrier for holes is the channel's valence edge less the insulator's, and that for electrons is the insulator's conduction edge less the channel's. By our own rule, the glass's valence edge passes over one filled level for every 20 anions, which in oxides usually puts it 0.2 to 0.7 eV under the highest, and with nitrogen can put it further. Its conduction edge passes over up to as many empty levels that are spread over fewer than ten atoms.", "notes_on_the_results": {"caveats": ["The barriers rest on the dipoles of the film's faces, which the potential and the assumed amount of hydrogen set, and the standard errors leave that out. The potential feels no long-range field, and nothing keeps a film unpolarised. So a stack's barriers are for the film's middle, between faces whose own can differ by up to 1 eV in the stacks that count. An insulator that is grown on a sheet may meet it quite differently, and its screening of the sheet's gap isn't included."]}, "run_times": ["r²SCAN and HSE06 on the channel in our DFT code, 2 runs (3 to 12 atoms): 22 to 28 s each on 16 vCPUs (AMD EPYC, Intel Xeon).", "melt and quench of the film with PET-MAD, 16 runs (122 atoms): 1,379 to 2,052 s each on 4 vCPUs (AMD EPYC, Intel Xeon).", "relaxation of the sheet on the film with PET-MAD and D3, 16 runs (158 atoms): 393 to 631 s each on 4 vCPUs (AMD EPYC).", "r²SCAN+rVV10 relaxation of the stack in our DFT code, 16 runs (158 atoms): 63 to 123 s each on 16 vCPUs (AMD EPYC, Intel Xeon).", "melt, quench and vibrations of the glass with PET-MAD, on its energy's gradient, 6 runs (100 atoms): 1,749 to 1,962 s each on 4 vCPUs (Intel Xeon).", "r²SCAN relaxation of the glass in our DFT code, 6 runs (100 atoms): 109 to 480 s each on 16 vCPUs (AMD EPYC).", "levels of the glass in our DFT code, once with HSE06 and twice with dielectric-dependent PBE0, 6 runs (100 atoms): 213 to 398 s each on 16 vCPUs (AMD EPYC, Intel Xeon)."]}